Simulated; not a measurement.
{"material": "amorphous Si₀.₉Al₀.₁O₁.₉₅ on GaSb", "family": "amorphous insulators on silicon, germanium and other cubic channels", "design": {"channel": "GaSb", "host": "Si", "guest": "Al", "share": 0.1, "nitrogen": 0}, "what": "one periodic stack of amorphous Si₀.₉Al₀.₁O₁.₉₅ and GaSb(001), with two interfaces", "formula": "Al6Ga48O129Sb40Si54", "method": "A stack is periodic, with two abrupt interfaces on GaSb(001), and has no native oxide, interlayer, hydrogen or fixed charge. Both of the channel's faces end in Ga. The insulator has just enough extra anions to take the electrons of the faces' cut bonds. The insulator was melted and quenched between the faces by the learned potential PET-MAD, with every mass set to 25 u, under restraints that keep the channel whole, its back bonds free of anions, the anions apart and the film unpolarised. Then r²SCAN relaxed it for up to about eight steps at one k-point, with the channel's inner planes held, and lined up the two sides by the potentials at their atoms. The insulator's edges are medians over 6 cells of the glass alone, which PET-MAD quenched and r²SCAN relaxed. They are from PBE0 with 1/ε∞ of exact exchange, in one snapshot of PET-MAD's zero-point and 300 K vibrations. The channel's edges are HSE06's at r²SCAN's lattice, with the valence edge raised as spin–orbit coupling raises r²SCAN's. The code is our DFT code, but for the channel's lattice and spin–orbit shift and the glass's ε∞, which are VASP's.", "check_against_measurements": {"summary": "This method failed its check, against internal photoemission from one group on 12 channels and photoemission from seven groups on silicon. Between channels, a change in the insulator's conduction edge over the channel's valence edge was 0.68 eV off (root mean square), where 0.5 was allowed and predicting no change gives 0.70. A change of insulator was 0.69 eV off for electrons, against 0.64, and 0.87 for holes, against 0.92. Without silica, both were about twice as far off as predicting no change. Against internal photoemission, the conduction edges of insulators other than silica lay 0.5 eV too low on silicon, on average, and 0.5 eV too high on germanium. Barriers for holes were 0.7 eV too high on average, and Al₂O₃'s and HfO₂'s on silicon 0.9 to 2.3 eV too high. Nine of the alloy channels weren't compared, SiGe among them. The channel's gap, which the barrier for electrons subtracts, is unchecked, as are the density, the permittivity and the bonds.", "properties": {}}, "caveats": ["The potential feels no long-range field, and it sets where the ions near the interface end up, and so the interface's dipole. Melting eight pairs again in r²SCAN moved their mean barriers by up to 0.7 eV, and the standard errors leave that out.", "A stack has a gap if r²SCAN gives it over 0.3 eV at its one k-point. The others are averaged in, and the mean is unsound if they are the majority.", "By our own rule, a cell is partly crystallised if its cations' strongest Bragg peak is over half a perfect crystal's. Glassy ones have 0.15 to 0.4 of it, and some lie between.", "The hybrid's gaps of these glasses can miss those of real films by about 2 eV either way. Silica's is 9.9 eV against a measured 8.9 (Afanas'ev and Stesmans, 2000)."], "this_stack": {"electron_barrier_ev": 3.703, "hole_barrier_ev": 5.103, "r2scan_gap_at_one_k_point_ev": 0.235}, "mean_of_all_stacks": {"electron_barrier_ev": 4.138, "hole_barrier_ev": 4.665, "percent_with_a_gap": 60.0}, "partly_crystallised": false, "strongest_bragg_peak_of_the_cations": 0.188, "mean_atom_of_the_channel_faces": {"bonds_to_insulator_anions": 1.875, "bonds_to_insulator_cations": 0.062, "bonds_along_the_face": 0.125, "share_with_under_four_bonds": 0.062}, "largest_force_left_ev_angstrom": 0.053, "quench_ps": 13.8, "structure_from_learned_potential": {"lattice_angstrom": [[12.272, 0.0, 0.0], [0.0, 12.272, 0.0], [0.0, 0.0, 34.679]], "sites_fractional": [["Ga", 0.0154, 0.0273, 0.4321], ["Ga", 0.166, 0.1724, 0.4441], ["Ga", 0.0402, 0.4808, 0.4582], ["Ga", 0.2879, 0.7936, 0.4548], ["Ga", 0.4833, 0.9927, 0.4342], ["Ga", 0.6975, 0.2053, 0.4395], ["Ga", 0.5254, 0.5431, 0.4427], ["Ga", 0.7516, 0.711, 0.4434], ["Sb", 0.1305, 0.3654, 0.4017], ["Sb", 0.3568, 0.132, 0.3987], ["Sb", 0.1297, 0.8673, 0.4009], ["Sb", 0.3708, 0.639, 0.4014], ["Sb", 0.6153, 0.3759, 0.4005], ["Sb", 0.8604, 0.126, 0.3934], ["Sb", 0.636, 0.8691, 0.401], ["Sb", 0.8854, 0.605, 0.3975], ["Ga", 0.9954, 0.254, 0.3546], ["Ga", 0.2471, 0.9945, 0.3551], ["Ga", 0.9975, 0.7458, 0.3565], ["Ga", 0.2533, 0.5038, 0.357], ["Ga", 0.4934, 0.251, 0.3558], ["Ga", 0.7446, 0.9926, 0.3526], ["Ga", 0.5014, 0.7527, 0.3561], ["Ga", 0.7487, 0.4965, 0.3552], ["Sb", 0.125, 0.125, 0.3096], ["Sb", 0.375, 0.375, 0.3096], ["Sb", 0.125, 0.625, 0.3096], ["Sb", 0.375, 0.875, 0.3096], ["Sb", 0.625, 0.125, 0.3096], ["Sb", 0.875, 0.375, 0.3096], ["Sb", 0.625, 0.625, 0.3096], ["Sb", 0.875, 0.875, 0.3096], ["Ga", 0.0, 0.0, 0.2654], ["Ga", 0.25, 0.25, 0.2654], ["Ga", 0.0, 0.5, 0.2654], ["Ga", 0.25, 0.75, 0.2654], ["Ga", 0.5, 0.0, 0.2654], ["Ga", 0.75, 0.25, 0.2654], ["Ga", 0.5, 0.5, 0.2654], ["Ga", 0.75, 0.75, 0.2654], ["Sb", 0.125, 0.375, 0.2212], ["Sb", 0.375, 0.125, 0.2212], ["Sb", 0.125, 0.875, 0.2212], ["Sb", 0.375, 0.625, 0.2212], ["Sb", 0.625, 0.375, 0.2212], ["Sb", 0.875, 0.125, 0.2212], ["Sb", 0.625, 0.875, 0.2212], ["Sb", 0.875, 0.625, 0.2212], ["Ga", 0.0, 0.25, 0.1769], ["Ga", 0.25, 0.0, 0.1769], ["Ga", 0.0, 0.75, 0.1769], ["Ga", 0.25, 0.5, 0.1769], ["Ga", 0.5, 0.25, 0.1769], ["Ga", 0.75, 0.0, 0.1769], ["Ga", 0.5, 0.75, 0.1769], ["Ga", 0.75, 0.5, 0.1769], ["Sb", 0.125, 0.125, 0.1327], ["Sb", 0.375, 0.375, 0.1327], ["Sb", 0.125, 0.625, 0.1327], ["Sb", 0.375, 0.875, 0.1327], ["Sb", 0.625, 0.125, 0.1327], ["Sb", 0.875, 0.375, 0.1327], ["Sb", 0.625, 0.625, 0.1327], ["Sb", 0.875, 0.875, 0.1327], ["Ga", 0.0079, 0.9966, 0.0902], ["Ga", 0.2603, 0.2425, 0.0886], ["Ga", 0.0088, 0.4966, 0.088], ["Ga", 0.2574, 0.7454, 0.0881], ["Ga", 0.4994, 0.9978, 0.0871], ["Ga", 0.7584, 0.2438, 0.0904], ["Ga", 0.5092, 0.4915, 0.0909], ["Ga", 0.7546, 0.7483, 0.0883], ["Sb", 0.1426, 0.373, 0.0457], ["Sb", 0.3792, 0.122, 0.0416], ["Sb", 0.1464, 0.8895, 0.0473], ["Sb", 0.3975, 0.6198, 0.0471], ["Sb", 0.6348, 0.3674, 0.0481], ["Sb", 0.8924, 0.1292, 0.0476], ["Sb", 0.6326, 0.8727, 0.0433], ["Sb", 0.8941, 0.6348, 0.045], ["Ga", 0.008, 0.2639, 0.003], ["Ga", 0.2764, 0.9827, 0.9912], ["Ga", 0.9991, 0.7929, 0.007], ["Ga", 0.2706, 0.4999, 0.0037], ["Ga", 0.5348, 0.2214, 0.0034], ["Ga", 0.7518, 0.0198, 0.0066], ["Ga", 0.5474, 0.7106, 0.0031], ["Ga", 0.7657, 0.4976, 0.0101], ["O", 0.8507, 0.6157, 0.8026], ["Si", 0.5277, 0.9271, 0.7241], ["O", 0.9608, 0.7008, 0.547], ["O", 0.5729, 0.1265, 0.4636], ["O", 0.6472, 0.5958, 0.9878], ["O", 0.9082, 0.9585, 0.6531], ["O", 0.6674, 0.1502, 0.9906], ["O", 0.117, 0.9551, 0.5131], ["O", 0.6774, 0.6468, 0.9136], ["O", 0.7616, 0.4726, 0.9504], ["O", 0.8226, 0.5579, 0.5194], ["O", 0.5128, 0.0301, 0.6966], ["O", 0.3695, 0.5352, 0.8755], ["O", 0.875, 0.1332, 0.8069], ["O", 0.7867, 0.9237, 0.8029], ["Si", 0.6505, 0.5506, 0.9431], ["Si", 0.9098, 0.007, 0.8067], ["O", 0.0711, 0.7669, 0.962], ["O", 0.2615, 0.3533, 0.5391], ["Si", 0.9079, 0.9504, 0.9453], ["O", 0.4397, 0.5386, 0.7403], ["Si", 0.5743, 0.6603, 0.8017], ["O", 0.4393, 0.3232, 0.6546], ["Si", 0.1981, 0.1379, 0.8512], ["Si", 0.1453, 0.3096, 0.5245], ["O", 0.5564, 0.8189, 0.7012], ["O", 0.4654, 0.2991, 0.9652], ["O", 0.2522, 0.7312, 0.5006], ["O", 0.3907, 0.2463, 0.5854], ["O", 0.7493, 0.4777, 0.5828], ["O", 0.1129, 0.6503, 0.7176], ["Si", 0.446, 0.3897, 0.934], ["Al", 0.2178, 0.9255, 0.8975], ["O", 0.1083, 0.8641, 0.7199], ["O", 0.6062, 0.5722, 0.5375], ["O", 0.4539, 0.5067, 0.4864], ["Si", 0.1053, 0.1137, 0.932], ["O", 0.2487, 0.6573, 0.9225], ["O", 0.906, 0.3302, 0.7734], ["O", 0.9688, 0.407, 0.7028], ["Si", 0.7055, 0.4529, 0.6246], ["Si", 0.4092, 0.2114, 0.6294], ["O", 0.5485, 0.4758, 0.9318], ["Si", 0.1895, 0.8203, 0.6133], ["O", 0.5173, 0.1398, 0.633], ["O", 0.4438, 0.2483, 0.5125], ["Si", 0.7026, 0.8535, 0.7717], ["O", 0.3546, 0.8682, 0.9018], ["O", 0.6083, 0.1317, 0.9175], ["Al", 0.5869, 0.8765, 0.606], ["O", 0.9478, 0.4287, 0.9119], ["Si", 0.5995, 0.0795, 0.8761], ["Si", 0.0921, 0.7585, 0.6912], ["Si", 0.8207, 0.2304, 0.7792], ["O", 0.9373, 0.1335, 0.6037], ["O", 0.2832, 0.2253, 0.7663], ["O", 0.5931, 0.7505, 0.6296], ["O", 0.0038, 0.532, 0.8473], ["O", 0.1735, 0.7542, 0.6545], ["Si", 0.7455, 0.263, 0.521], ["Si", 0.1207, 0.9446, 0.7558], ["O", 0.1339, 0.1745, 0.891], ["O", 0.8053, 0.2643, 0.9297], ["O", 0.445, 0.6439, 0.8024], ["O", 0.3835, 0.056, 0.7949], ["O", 0.3712, 0.4452, 0.8103], ["O", 0.8665, 0.7906, 0.6086], ["O", 0.6362, 0.9499, 0.7515], ["Si", 0.1881, 0.7067, 0.9614], ["O", 0.2511, 0.5887, 0.7721], ["Si", 0.209, 0.0647, 0.6245], ["O", 0.377, 0.9099, 0.4542], ["O", 0.7043, 0.9994, 0.8699], ["O", 0.775, 0.7659, 0.7507], ["O", 0.7486, 0.7928, 0.8647], ["O", 0.7797, 0.3238, 0.7017], ["Si", 0.5348, 0.1512, 0.5092], ["O", 0.1959, 0.0942, 0.5795], ["O", 0.3922, 0.8618, 0.8258], ["O", 0.9328, 0.9771, 0.4727], ["O", 0.6874, 0.1396, 0.679], ["O", 0.9602, 0.7432, 0.8519], ["Si", 0.9624, 0.0784, 0.6455], ["O", 0.6048, 0.1768, 0.8458], ["O", 0.7899, 0.2279, 0.4794], ["Si", 0.007, 0.3717, 0.7456], ["O", 0.415, 0.9568, 0.9755], ["O", 0.1797, 0.1908, 0.5022], ["O", 0.799, 0.1551, 0.7421], ["O", 0.238, 0.9364, 0.6273], ["O", 0.9194, 0.9077, 0.5469], ["Si", 0.3523, 0.9301, 0.7879], ["O", 0.0869, 0.2684, 0.7443], ["Si", 0.3257, 0.744, 0.5395], ["Al", 0.7241, 0.1542, 0.9431], ["O", 0.2024, 0.0189, 0.9402], ["Si", 0.6345, 0.7484, 0.6726], ["Si", 0.3698, 0.1857, 0.7985], ["O", 0.1182, 0.8292, 0.8933], ["O", 0.0724, 0.4742, 0.7634], ["O", 0.997, 0.1008, 0.5328], ["Al", 0.1526, 0.0784, 0.5338], ["Si", 0.9566, 0.1953, 0.5636], ["Si", 0.7924, 0.1938, 0.697], ["O", 0.6167, 0.6311, 0.6955], ["Si", 0.0292, 0.5193, 0.8925], ["O", 0.2233, 0.9051, 0.7822], ["O", 0.6353, 0.631, 0.4556], ["O", 0.0085, 0.6382, 0.912], ["O", 0.0619, 0.2769, 0.5601], ["Si", 0.86, 0.3777, 0.9415], ["O", 0.5822, 0.5025, 0.635], ["O", 0.6605, 0.33, 0.6377], ["O", 0.4218, 0.8968, 0.7502], ["Si", 0.3724, 0.5502, 0.7805], ["O", 0.1571, 0.4803, 0.8985], ["Si", 0.4869, 0.9295, 0.5508], ["O", 0.555, 0.3939, 0.8391], ["O", 0.2601, 0.7587, 0.5807], ["O", 0.1472, 0.0679, 0.7427], ["Si", 0.0039, 0.7663, 0.8958], ["O", 0.7081, 0.2859, 0.7959], ["Si", 0.3887, 0.3203, 0.5472], ["O", 0.0939, 0.2003, 0.966], ["Si", 0.5908, 0.2789, 0.8175], ["Si", 0.9653, 0.6396, 0.8224], ["Al", 0.7843, 0.6258, 0.7591], ["O", 0.6092, 0.8804, 0.5553], ["O", 0.623, 0.6248, 0.8431], ["O", 0.9092, 0.9657, 0.8518], ["O", 0.8078, 0.4838, 0.6528], ["O", 0.4017, 0.6373, 0.5457], ["O", 0.2748, 0.8013, 0.9733], ["O", 0.8396, 0.7463, 0.484], ["O", 0.0943, 0.0793, 0.6489], ["O", 0.9059, 0.1594, 0.6767], ["O", 0.4845, 0.2473, 0.7917], ["O", 0.8446, 0.2534, 0.5518], ["O", 0.0043, 0.603, 0.4819], ["O", 0.9091, 0.3702, 0.9851], ["O", 0.9106, 0.906, 0.9896], ["O", 0.5742, 0.4231, 0.7044], ["O", 0.6431, 0.186, 0.5332], ["O", 0.1738, 0.604, 0.99], ["Si", 0.7174, 0.5034, 0.5384], ["Si", 0.5533, 0.3881, 0.6585], ["Si", 0.8412, 0.4387, 0.6948], ["O", 0.7609, 0.791, 0.6743], ["Si", 0.4467, 0.8827, 0.867], ["O", 0.458, 0.9402, 0.5961], ["O", 0.004, 0.9561, 0.7808], ["Si", 0.7869, 0.9124, 0.853], ["O", 0.3007, 0.1459, 0.6436], ["O", 0.1241, 0.1571, 0.812], ["Si", 0.2742, 0.5353, 0.9086], ["O", 0.6489, 0.9666, 0.6387], ["O", 0.6117, 0.7865, 0.797], ["O", 0.6318, 0.5847, 0.7667], ["O", 0.0593, 0.6693, 0.791], ["O", 0.4804, 0.0415, 0.5249], ["O", 0.0819, 0.3855, 0.4955], ["O", 0.4544, 0.4308, 0.5559], ["Si", 0.1588, 0.1808, 0.7663], ["Si", 0.5641, 0.5427, 0.7235], ["O", 0.4188, 0.3467, 0.8905], ["O", 0.8106, 0.5286, 0.7263], ["O", 0.3989, 0.8497, 0.5308], ["O", 0.7935, 0.0239, 0.9504], ["O", 0.9961, 0.0384, 0.9303], ["O", 0.9088, 0.8455, 0.9164], ["O", 0.2252, 0.0119, 0.8586], ["Al", 0.4007, 0.8351, 0.9511], ["Si", 0.8728, 0.8289, 0.6534], ["Si", 0.9546, 0.8062, 0.5743], ["Si", 0.4295, 0.4294, 0.8527], ["Si", 0.9064, 0.6545, 0.5074], ["Si", 0.1236, 0.5954, 0.7596], ["O", 0.0686, 0.8372, 0.595], ["O", 0.4929, 0.0046, 0.8703], ["O", 0.5396, 0.7946, 0.8788], ["O", 0.3326, 0.465, 0.9461], ["O", 0.4976, 0.7366, 0.9557], ["Si", 0.4788, 0.5405, 0.5304], ["O", 0.699, 0.3858, 0.5184], ["Si", 0.9849, 0.9723, 0.5143], ["O", 0.3112, 0.2055, 0.8409], ["Si", 0.5927, 0.0659, 0.66], ["Si", 0.6452, 0.7166, 0.8758], ["O", 0.9674, 0.7631, 0.6768]]}, "structure_after_r2scan": {"lattice_angstrom": [[12.272, 0.0, 0.0], [0.0, 12.272, 0.0], [0.0, 0.0, 34.679]], "sites_fractional": [["Ga", 0.0005, 0.0224, 0.4312], ["Ga", 0.151, 0.1666, 0.443], ["Ga", 0.0332, 0.4788, 0.458], ["Ga", 0.2787, 0.7905, 0.4527], ["Ga", 0.4765, 0.9953, 0.435], ["Ga", 0.6875, 0.2013, 0.439], ["Ga", 0.5132, 0.5383, 0.4409], ["Ga", 0.7365, 0.715, 0.4437], ["Sb", 0.1273, 0.3688, 0.4007], ["Sb", 0.3489, 0.1345, 0.3982], ["Sb", 0.1224, 0.8678, 0.4011], ["Sb", 0.3648, 0.6397, 0.4001], ["Sb", 0.6071, 0.3727, 0.4011], ["Sb", 0.8528, 0.1292, 0.3929], ["Sb", 0.6297, 0.8713, 0.4001], ["Sb", 0.8743, 0.612, 0.3956], ["Ga", 0.9945, 0.253, 0.3545], ["Ga", 0.244, 0.9928, 0.3552], ["Ga", 0.9977, 0.7451, 0.3554], ["Ga", 0.2519, 0.5038, 0.3558], ["Ga", 0.4908, 0.2475, 0.3551], ["Ga", 0.744, 0.9915, 0.3521], ["Ga", 0.4988, 0.7504, 0.3558], ["Ga", 0.7439, 0.4891, 0.3555], ["Sb", 0.125, 0.125, 0.3096], ["Sb", 0.375, 0.375, 0.3096], ["Sb", 0.125, 0.625, 0.3096], ["Sb", 0.375, 0.875, 0.3096], ["Sb", 0.625, 0.125, 0.3096], ["Sb", 0.875, 0.375, 0.3096], ["Sb", 0.625, 0.625, 0.3096], ["Sb", 0.875, 0.875, 0.3096], ["Ga", 0.0, 0.0, 0.2654], ["Ga", 0.25, 0.25, 0.2654], ["Ga", 0.0, 0.5, 0.2654], ["Ga", 0.25, 0.75, 0.2654], ["Ga", 0.5, 0.0, 0.2654], ["Ga", 0.75, 0.25, 0.2654], ["Ga", 0.5, 0.5, 0.2654], ["Ga", 0.75, 0.75, 0.2654], ["Sb", 0.125, 0.375, 0.2212], ["Sb", 0.375, 0.125, 0.2212], ["Sb", 0.125, 0.875, 0.2212], ["Sb", 0.375, 0.625, 0.2212], ["Sb", 0.625, 0.375, 0.2212], ["Sb", 0.875, 0.125, 0.2212], ["Sb", 0.625, 0.875, 0.2212], ["Sb", 0.875, 0.625, 0.2212], ["Ga", 0.0, 0.25, 0.1769], ["Ga", 0.25, 0.0, 0.1769], ["Ga", 0.0, 0.75, 0.1769], ["Ga", 0.25, 0.5, 0.1769], ["Ga", 0.5, 0.25, 0.1769], ["Ga", 0.75, 0.0, 0.1769], ["Ga", 0.5, 0.75, 0.1769], ["Ga", 0.75, 0.5, 0.1769], ["Sb", 0.125, 0.125, 0.1327], ["Sb", 0.375, 0.375, 0.1327], ["Sb", 0.125, 0.625, 0.1327], ["Sb", 0.375, 0.875, 0.1327], ["Sb", 0.625, 0.125, 0.1327], ["Sb", 0.875, 0.375, 0.1327], ["Sb", 0.625, 0.625, 0.1327], ["Sb", 0.875, 0.875, 0.1327], ["Ga", 0.0066, 0.998, 0.0892], ["Ga", 0.2574, 0.2442, 0.089], ["Ga", 0.0057, 0.4988, 0.0876], ["Ga", 0.2556, 0.7474, 0.0875], ["Ga", 0.498, 0.9977, 0.0867], ["Ga", 0.7572, 0.2455, 0.0899], ["Ga", 0.505, 0.495, 0.0902], ["Ga", 0.7542, 0.7488, 0.0879], ["Sb", 0.1346, 0.3688, 0.0451], ["Sb", 0.3767, 0.1253, 0.0412], ["Sb", 0.144, 0.8903, 0.0447], ["Sb", 0.3919, 0.6211, 0.0448], ["Sb", 0.631, 0.3692, 0.0473], ["Sb", 0.8877, 0.1287, 0.0458], ["Sb", 0.6299, 0.8723, 0.0421], ["Sb", 0.8911, 0.636, 0.0424], ["Ga", 0.0012, 0.2622, 0.0004], ["Ga", 0.2687, 0.9965, 0.9904], ["Ga", 0.9961, 0.794, 0.0042], ["Ga", 0.2588, 0.4991, 0.0044], ["Ga", 0.5295, 0.2276, 0.0024], ["Ga", 0.7436, 0.0225, 0.0056], ["Ga", 0.5383, 0.7171, 0.0004], ["Ga", 0.752, 0.5067, 0.0094], ["O", 0.8401, 0.6071, 0.7998], ["Si", 0.5132, 0.9193, 0.7197], ["O", 0.9388, 0.6887, 0.5472], ["O", 0.5593, 0.1197, 0.4631], ["O", 0.635, 0.5987, 0.9853], ["O", 0.8918, 0.9524, 0.652], ["O", 0.6579, 0.1503, 0.9891], ["O", 0.0967, 0.9495, 0.511], ["O", 0.6656, 0.642, 0.9104], ["O", 0.7485, 0.4711, 0.9498], ["O", 0.8038, 0.5478, 0.5142], ["O", 0.5009, 0.0248, 0.693], ["O", 0.3492, 0.5278, 0.8717], ["O", 0.864, 0.125, 0.8027], ["O", 0.7721, 0.9165, 0.7988], ["Si", 0.6386, 0.5492, 0.9414], ["Si", 0.896, 0.9983, 0.8033], ["O", 0.0651, 0.7639, 0.9589], ["O", 0.2439, 0.3464, 0.5372], ["Si", 0.8984, 0.9503, 0.9429], ["O", 0.4245, 0.5306, 0.7373], ["Si", 0.5592, 0.6532, 0.7987], ["O", 0.4251, 0.3163, 0.6508], ["Si", 0.1876, 0.1342, 0.8483], ["Si", 0.1262, 0.3028, 0.5239], ["O", 0.532, 0.8129, 0.6945], ["O", 0.458, 0.2972, 0.9626], ["O", 0.2374, 0.7226, 0.4971], ["O", 0.3753, 0.2368, 0.5822], ["O", 0.7358, 0.4746, 0.5801], ["O", 0.0951, 0.6457, 0.7153], ["Si", 0.4344, 0.3879, 0.9317], ["Al", 0.2031, 0.9229, 0.8949], ["O", 0.093, 0.8604, 0.7162], ["O", 0.5897, 0.5648, 0.5346], ["O", 0.4381, 0.5029, 0.4839], ["Si", 0.094, 0.1118, 0.9288], ["O", 0.2337, 0.6518, 0.9191], ["O", 0.8892, 0.322, 0.7696], ["O", 0.9531, 0.3997, 0.6997], ["Si", 0.6904, 0.4482, 0.6217], ["Si", 0.3948, 0.2034, 0.6263], ["O", 0.5352, 0.4765, 0.9296], ["Si", 0.1703, 0.8125, 0.6105], ["O", 0.5038, 0.133, 0.6292], ["O", 0.4264, 0.2432, 0.5096], ["Si", 0.6895, 0.8436, 0.7679], ["O", 0.338, 0.8616, 0.8995], ["O", 0.5957, 0.119, 0.9164], ["Al", 0.5708, 0.8673, 0.6022], ["O", 0.9277, 0.4278, 0.9083], ["Si", 0.5819, 0.074, 0.8743], ["Si", 0.0743, 0.753, 0.6887], ["Si", 0.8043, 0.2228, 0.7771], ["O", 0.9198, 0.1277, 0.6039], ["O", 0.2719, 0.2165, 0.7623], ["O", 0.582, 0.7406, 0.6249], ["O", 0.9937, 0.5289, 0.845], ["O", 0.1541, 0.7466, 0.6515], ["Si", 0.7272, 0.2543, 0.5212], ["Si", 0.1065, 0.9403, 0.7523], ["O", 0.1239, 0.1724, 0.8877], ["O", 0.7864, 0.2643, 0.9274], ["O", 0.43, 0.6357, 0.7994], ["O", 0.3737, 0.0503, 0.7917], ["O", 0.354, 0.4373, 0.8071], ["O", 0.8465, 0.7861, 0.6072], ["O", 0.6256, 0.937, 0.7453], ["Si", 0.1793, 0.6984, 0.9594], ["O", 0.2357, 0.5804, 0.7681], ["Si", 0.1931, 0.0567, 0.6224], ["O", 0.3744, 0.9012, 0.4503], ["O", 0.6884, 0.9997, 0.8637], ["O", 0.7625, 0.7546, 0.748], ["O", 0.7313, 0.7905, 0.8618], ["O", 0.764, 0.3158, 0.6976], ["Si", 0.5169, 0.145, 0.5084], ["O", 0.1766, 0.0876, 0.5777], ["O", 0.3764, 0.8562, 0.823], ["O", 0.9133, 0.9738, 0.4708], ["O", 0.6776, 0.1303, 0.6736], ["O", 0.9439, 0.7391, 0.8494], ["Si", 0.9478, 0.0715, 0.6452], ["O", 0.5784, 0.1767, 0.8462], ["O", 0.7751, 0.2166, 0.4803], ["Si", 0.9911, 0.3665, 0.743], ["O", 0.3983, 0.9583, 0.9712], ["O", 0.1586, 0.1846, 0.5013], ["O", 0.7735, 0.1501, 0.7401], ["O", 0.2211, 0.9279, 0.6241], ["O", 0.8996, 0.8969, 0.5442], ["Si", 0.34, 0.9251, 0.7849], ["O", 0.0756, 0.2672, 0.7424], ["Si", 0.3071, 0.7364, 0.5369], ["Al", 0.7109, 0.1508, 0.9413], ["O", 0.1891, 0.0161, 0.9372], ["Si", 0.6166, 0.7414, 0.6688], ["Si", 0.3584, 0.18, 0.795], ["O", 0.1029, 0.8276, 0.8892], ["O", 0.051, 0.4722, 0.7607], ["O", 0.9754, 0.0928, 0.5325], ["Al", 0.1312, 0.0719, 0.5324], ["Si", 0.9374, 0.1881, 0.5635], ["Si", 0.7768, 0.1857, 0.6948], ["O", 0.5991, 0.6259, 0.6928], ["Si", 0.0136, 0.5162, 0.8907], ["O", 0.211, 0.9027, 0.7779], ["O", 0.626, 0.6248, 0.4515], ["O", 0.9928, 0.636, 0.9096], ["O", 0.0423, 0.2697, 0.5591], ["Si", 0.8455, 0.3754, 0.9398], ["O", 0.5668, 0.4973, 0.6315], ["O", 0.645, 0.3247, 0.6337], ["O", 0.4101, 0.8909, 0.7474], ["Si", 0.3567, 0.5422, 0.7775], ["O", 0.14, 0.474, 0.8975], ["Si", 0.4667, 0.9223, 0.5483], ["O", 0.5382, 0.3921, 0.8352], ["O", 0.2389, 0.75, 0.5775], ["O", 0.1289, 0.0646, 0.7393], ["Si", 0.9896, 0.7638, 0.8933], ["O", 0.6948, 0.2768, 0.7962], ["Si", 0.3712, 0.3137, 0.5449], ["O", 0.0854, 0.1976, 0.9631], ["Si", 0.5747, 0.2744, 0.8159], ["Si", 0.9529, 0.6352, 0.8204], ["Al", 0.7705, 0.6152, 0.7571], ["O", 0.5894, 0.8735, 0.5512], ["O", 0.6111, 0.6197, 0.8397], ["O", 0.8931, 0.959, 0.8483], ["O", 0.7924, 0.4779, 0.65], ["O", 0.3857, 0.6319, 0.5436], ["O", 0.2706, 0.7833, 0.9737], ["O", 0.8256, 0.7426, 0.4841], ["O", 0.0798, 0.0708, 0.6474], ["O", 0.8947, 0.1506, 0.6778], ["O", 0.4729, 0.2419, 0.7879], ["O", 0.8248, 0.2462, 0.5525], ["O", 0.9901, 0.6003, 0.4807], ["O", 0.9028, 0.3651, 0.9815], ["O", 0.9098, 0.9084, 0.987], ["O", 0.5596, 0.4172, 0.7008], ["O", 0.6236, 0.1785, 0.5332], ["O", 0.1587, 0.5929, 0.9863], ["Si", 0.7007, 0.4958, 0.5357], ["Si", 0.5383, 0.3825, 0.655], ["Si", 0.8255, 0.4308, 0.6919], ["O", 0.7418, 0.7873, 0.6727], ["Si", 0.4296, 0.8751, 0.8648], ["O", 0.4401, 0.9291, 0.5938], ["O", 0.9902, 0.9478, 0.7774], ["Si", 0.7699, 0.9088, 0.8494], ["O", 0.287, 0.1368, 0.6407], ["O", 0.1135, 0.1523, 0.809], ["Si", 0.2582, 0.5286, 0.9064], ["O", 0.6331, 0.9584, 0.634], ["O", 0.596, 0.7792, 0.7928], ["O", 0.6165, 0.5765, 0.7639], ["O", 0.0473, 0.6665, 0.7891], ["O", 0.4592, 0.0358, 0.5231], ["O", 0.0632, 0.3806, 0.4952], ["O", 0.4364, 0.4245, 0.5534], ["Si", 0.1462, 0.1762, 0.7634], ["Si", 0.5488, 0.536, 0.7208], ["O", 0.4089, 0.3429, 0.8881], ["O", 0.7927, 0.5185, 0.7237], ["O", 0.3772, 0.8446, 0.5281], ["O", 0.7838, 0.0224, 0.9488], ["O", 0.9831, 0.0392, 0.9257], ["O", 0.8961, 0.8439, 0.9143], ["O", 0.2141, 0.0081, 0.8556], ["Al", 0.3856, 0.8328, 0.9495], ["Si", 0.8542, 0.8238, 0.6519], ["Si", 0.9345, 0.798, 0.5727], ["Si", 0.4125, 0.4239, 0.8498], ["Si", 0.8894, 0.6464, 0.5063], ["Si", 0.1074, 0.591, 0.7573], ["O", 0.0493, 0.8309, 0.5924], ["O", 0.4776, 0.9965, 0.8681], ["O", 0.5218, 0.7852, 0.8748], ["O", 0.3207, 0.4605, 0.943], ["O", 0.4937, 0.7456, 0.9527], ["Si", 0.4617, 0.5342, 0.5282], ["O", 0.6805, 0.3767, 0.517], ["Si", 0.9644, 0.9657, 0.5126], ["O", 0.3004, 0.2018, 0.8373], ["Si", 0.5796, 0.0582, 0.656], ["Si", 0.6302, 0.7109, 0.873], ["O", 0.949, 0.7567, 0.6747]]}, "definitions": "The barrier for holes is the channel's valence edge less the insulator's, and that for electrons is the insulator's conduction edge less the channel's. By our own rule, the glass's valence edge passes over one filled level for every 20 anions, which in oxides usually puts it 0.2 to 0.7 eV under the highest, and with nitrogen can put it further. Its conduction edge passes over up to as many empty levels that are spread over fewer than ten atoms.", "run_times": ["r²SCAN and HSE06 on the channel's crystal in our DFT code (8 atoms): 64 s on 16 vCPUs (AMD EPYC).", "melt, quench and vibrations of the glass with PET-MAD, 6 runs (118 atoms): 2,426 to 2,746 s each on 4 vCPUs (AMD EPYC).", "r²SCAN relaxation of the glass in our DFT code, 6 runs (118 atoms): 82 to 181 s each on 16 vCPUs (AMD EPYC, Intel Xeon).", "levels of the glass in our DFT code, once with HSE06 and twice with dielectric-dependent PBE0, 6 runs (118 atoms): 219 to 574 s each on 16 vCPUs (AMD EPYC, Intel Xeon).", "melt and quench of the insulator on the channel with PET-MAD, 10 runs (277 atoms): 656 to 2,499 s each on 16 vCPUs (AMD EPYC, Intel Xeon).", "r²SCAN relaxation of the stack in our DFT code, 10 runs (277 atoms): 519 to 1,023 s each on 16 vCPUs (Intel Xeon)."]}